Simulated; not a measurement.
{"property": "adsorption energy", "adsorbate": "TiCl4", "adsorbate_name": "titanium tetrachloride", "adsorbate_formula": "Cl4Ti", "surface": "TiN(111), with a full layer of O in the places of the next N", "series": ["Adsorption of the compounds MCl4 on TiN(111), with a full layer of O in the places of the next N, changing the central atom M", "Adsorption of TiCl4 on TiN(111), changing how the surface is ended"], "definition": "The energy of the slab with one adsorbate, less those of the relaxed clean slab and the free adsorbate, so that a negative one means binding. It has no zero-point, thermal or spin–orbit term.", "method": "Plane-wave PAW DFT in our DFT code, with a dipole correction and Gaussian smearing of 0.2 eV, extrapolated to none. r²SCAN+rVV10 relaxed the slabs at a cutoff of 570 eV with a shifted 2×2 mesh, and their energies are single points with a shifted 3×3 mesh. rev-vdW-DF2 and vdW-DF2 each relaxed the lowest structure and its references again, with no search of its own (so a looser form may be lower in it) and with the slab scaled to its own lattice, at 510 eV (570 for vdW-DF2). VASP 6.6.1 repeated the main single points at 600 eV, from two starts of the spins and with a free moment. In at least one of VASP's single points the second start didn't finish, so the first was taken. The free adsorbate is in a box, at Γ with 0.01 eV of smearing. Our DFT code's cutoffs are the middle of a smooth edge, and its single points have its search for lower electronic states. The slab's runs have no spin, and that with the adsorbate was tested for a magnetic state.", "slab": "The slab was cut from the bulk crystal, with 7 atomic layers, of which 4 are Ti. The lowest 3 are held at the bulk's places. A held layer of O covers its back. Its cell has 48 Ti, 36 N and 24 O, and one adsorbate on one side, which is 1.08 per nm².", "search": "The learned potential PET-MAD with D3 and another learned potential proposed poses from 208 starts and 48 further moves. DFT took a few steps in 10 trials, and went on to relax 4. The search was for the whole molecule, and didn't look for its reactions, whose products may lie much lower. Starts were put in contact, so a barrier may lie between the gas and a structure here.", "known_errors": "This sort of face wasn't checked against measurements. On others r²SCAN+rVV10 mostly bound small adsorbates too strongly, with mean errors of 23% for atoms, radicals and CO on bare metals, 31% for other molecules there and 41% on bare conducting compounds. Against the RPA on its own structures, on Cu, Ru, Mo and TiN, r²SCAN+rVV10 bound molecules more strongly by 0.42 eV on average (44%, in 38 cases), and atoms and radicals by 0.45 eV (12%, in 17). rev-vdW-DF2 did so by 21% and 13%. In 70 random cases, two searches that were at least as thorough as this one differed by over 0.05 eV in five (by up to 1.2 eV, or about 50%), and in a sixth only one of them found a minimum with the molecule whole. So a lower structure is missed in a few per cent or more. In 25 cases, 1.3 to 2 times the area moved the energy by 0.02 eV on average (1%), and 0.19 at most. On ten metallic faces two more held layers moved CO's and O's energies by 0.06 eV on average (2%), and by 0.13 at most.", "notes": ["The full, ordered layer is an idealised ending."], "adsorption_energy_eV": {"r²SCAN+rVV10": -0.45, "rev-vdW-DF2": -0.38, "vdW-DF2": -0.42, "r²SCAN+rVV10 in VASP": -0.46}, "agreement": "The 3 functionals agree on the sign. They span 0.07 eV, or 16% of r²SCAN+rVV10's value.", "in_r²SCAN+rVV10": {"geometry": {"about": "A bond here is a distance within 0.4 Å of the sum of two covalent radii, or 0.3 Å with H.", "binding": "No atom of it is within bonding distance of the surface, and it has no ordinary hydrogen bond.", "pair_that_comes_nearest_to_a_bond_ang": {"adsorbate Cl to surface Ti": 3.86}, "height_of_its_lowest_Cl_over_the_outermost_O_ang": 2.92, "its_most_changed_bonds_free_and_adsorbed_ang": {"Ti–Cl": [[2.172, 2.174], [2.172, 2.174], [2.172, 2.174], [2.172, 2.171]]}, "largest_move_in_the_slab_but_for_H_ang": {"O": 0.01}, "shortest_distance_to_its_periodic_images_ang": 7.47}, "parts_of_the_energy_eV": {"straining_the_slab": 0.0, "straining_the_adsorbate": 0.0, "joining_the_two_in_those_shapes": -0.45}, "rVV10's_term_within_the_whole_eV": -0.36, "bader_charges_e": {"net_on_the_adsorbate's_atoms": 0.01}, "dipole_of_the_free_adsorbate_debye": 0.0, "work_function_clean_and_covered_eV": [5.64, 5.65], "d_band_centre_of_the_clean_site_from_the_fermi_level_eV": {"Ti": 0.7}, "vibrations": {"about": "Harmonic and unscaled. The slab is fixed. Modes against the surface are rough, and those under 100 cm⁻¹ aren't listed.", "free_per_cm": [505, 502, 502, 384, 133, 133, 133, 113, 113], "adsorbed_per_cm": [504, 497, 497, 383, 137, 137, 132, 117, 117], "change_of_zero_point_energy_on_adsorption_eV": 0.01}, "structure": {"about": "In Å, from the slab's nearest atom, with z along the outward normal.", "cell_ang": [[10.347, 0.0, 0.0], [-5.174, 8.961, 0.0], [0.0, 0.0, 30.0]], "adsorbate": ["Ti -2.58 -1.47 3.62", "Cl -4.64 -1.47 2.93", "Cl -1.55 0.32 2.92", "Cl -1.55 -3.25 2.93", "Cl -2.57 -1.46 5.79"], "nearest_atoms_of_the_slab": ["O 0.00 0.00 0.00", "O -2.59 1.50 0.00", "O 0.00 -2.99 0.00", "O -5.18 0.00 0.00", "O -5.18 -2.99 0.00", "O -2.59 -4.48 0.00", "O -2.59 -1.49 0.01", "Ti -1.72 0.01 -0.93", "Ti -1.72 -2.98 -0.92", "Ti -4.31 -1.48 -0.92"]}}, "as_the_other_functionals_relaxed_it": {"rev-vdW-DF2": {"lattice_longer_by_percent": 0.1, "distance_from_its_Cl_to_Ti_ang": 3.95}, "vdW-DF2": {"lattice_longer_by_percent": 2.5, "distance_from_its_Cl_to_Ti_ang": 3.97}}, "orbital_levels_from_the_vacuum_eV": {"about": "An empty level within 1.2 eV of the vacuum is left out.", "r²SCAN+rVV10": {"free_adsorbate": {"highest_filled": -8.6, "lowest_empty": -4.53}}}, "runs_below": "They are those on the slab with its adsorbate, and any that ran out of memory. The references' had like inputs, and are left out with their warnings. The first steps were stopped after six on purpose, which our DFT code can call a failure.", "run_times": ["relaxations with a learned potential, and not DFT (113 atoms): 16 s on one shared H100.", "search for poses with the learned potential PET-MAD-S 1.6.0 and D3 (113 atoms): 876 s on 16 vCPUs (AMD EPYC).", "r²SCAN+rVV10 first steps from several poses in our DFT code, 3 runs (113 atoms): 432 to 873 s each on 8 vCPUs (AMD EPYC).", "r²SCAN+rVV10 relaxation in our DFT code, 3 runs (113 atoms): 74 to 83 s each on 8 vCPUs (AMD EPYC).", "r²SCAN+rVV10 forces at displaced structures, for vibrations, in our DFT code (113 atoms): 2,449 s on 8 vCPUs (AMD EPYC).", "r²SCAN+rVV10 single point in our DFT code (113 atoms): 797 s on 16 vCPUs (AMD EPYC).", "r²SCAN+rVV10 single point in our DFT code, 3 runs (113 atoms): 462 to 653 s each on 8 vCPUs (AMD EPYC, Intel Xeon).", "run in our DFT code that needed more memory: 558 s on 8 vCPUs (AMD EPYC).", "rev-vdW-DF2 relaxation in our DFT code (113 atoms): 183 s on 8 vCPUs (AMD EPYC).", "rev-vdW-DF2 single point in our DFT code (113 atoms): 107 s on 8 vCPUs (AMD EPYC).", "vdW-DF2 relaxation in our DFT code (113 atoms): 203 s on 8 vCPUs (AMD EPYC).", "vdW-DF2 single point in our DFT code (113 atoms): 128 s on 8 vCPUs (AMD EPYC)."]}